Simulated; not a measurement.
{"formula": "K2Pb3F8", "space_group": "C2/m", "property": "relaxed structure and formation energy", "method": {"name": "r²SCAN", "program": "dft", "known_error": "On oxides and halides in our tests, it missed measured formation enthalpies by 0.07 eV per atom and volumes by 1% on average. Its competing phases and elements may have used any of our builds. Put on one zero, their energies agreed within 0.13 meV per atom in nine of ten, but about one magnetic run in fifty ended in another state."}, "notes": ["A learned potential took the relaxation's first steps, and DFT finished it. No distortion of lower symmetry was looked for, except any that an order of spins or orbitals brings, so the crystal may be unstable against one.", "The values with spin–orbit coupling rest on a further run, with no atom moved. All the others leave it out. In our tests on four compounds of Pb, formation energies lay 0.12 eV per atom below measured enthalpies on average without the coupling, and 0.03 below with it.", "The hull is built from a list of measured and predicted phases of these elements, in the same method. Most of those were relaxed by a learned potential and then loosely by DFT, which in a few left the potential's cell as it was.", "Without spin–orbit coupling, which lowers free atoms of Tl, Pb, Bi and Po, the cohesive energy is too high.", "A label such as Pb1 counts that element's sites, in the structure's order.", "The formation energy is relative to bcc K, fcc Pb and F₂ molecules.", "Our list of phases has no other structure of this formula, so none was compared.", "Without spin–orbit coupling, the gap in r²SCAN of a halide of Tl or Pb is typically about 10% too narrow.", "With spin–orbit coupling a gap in r²SCAN is usually too narrow, so it needn't be nearer the real one than the gap without."], "structure": {"cell": {"a": 12.707, "b": 7.68, "c": 6.339, "beta": 112.56}, "sites": [["K", "4i", 0.2838, 0, 0.8577], ["Pb", "2a", 0, 0, 0], ["Pb", "4h", 0, 0.2621, 0.5], ["F", "4i", 0.1042, 0, 0.4259], ["F", "4i", 0.405, 0, 0.5995], ["F", "8j", 0.1173, 0.2134, 0.902]], "relaxed_in": "r²SCAN", "before_relaxation": {"source": "a calculated one from the Alexandria database", "space_group": "C2/m", "cell": {"a": 12.912, "b": 7.745, "c": 6.425, "beta": 112.19}, "sites": [["K", "4i", 0.2841, 0, 0.855], ["Pb", "2a", 0, 0, 0], ["Pb", "4h", 0, 0.2619, 0.5], ["F", "4i", 0.1039, 0, 0.4219], ["F", "4i", 0.4025, 0, 0.5908], ["F", "8j", 0.1153, 0.2154, 0.9002]]}}, "values": {"formation_energy_eV_per_atom": -2.588, "energy_above_hull_meV_per_atom": 90, "cohesive_energy_eV_per_atom": 3.91, "band_gap_eV": 3.66, "gap_is_direct": false, "least_direct_gap_eV": 3.73, "density_g_per_cm3": 4.95, "volume_Å3_per_atom": 21.97, "magnetic_order": "none", "formation_energy_with_spin_orbit_eV_per_atom": -2.503, "band_gap_with_spin_orbit_eV": 3.4, "least_direct_gap_with_spin_orbit_eV": 3.48, "dimensions_of_bonding": 3, "is_polar": false, "nearest_neighbours_Å": {"Pb–F": 2.4, "K–F": 2.64}, "neighbours": {"K": "6 F at 2.64 to 2.81 Å [distorted KF₆ trigonal prism]", "Pb1": "6 F (4 at 2.45 and 2 at 2.51 Å) [PbF₆ octahedron, angles 81 to 99°]", "Pb2": "6 F (2 at 2.40, 2 at 2.44 and 2 at 2.55 Å) [PbF₆ octahedron, angles 76 to 103°]", "F1": "3 Pb (1 at 2.51 and 2 at 2.55 Å) and 1 K at 2.81 Å", "F2": "2 Pb at 2.40 Å and 1 K at 2.64 Å", "F3": "2 Pb at 2.44 and 2.45 Å (100° apart) and 2 K at 2.70 and 2.77 Å"}, "shortest_distances_of_other_pairs_Å": {"Pb–Pb": 3.65, "K–Pb": 3.99}, "lowest_mixture_of_other_formulas": [{"formula": "KPbF3", "space_group": "R-3", "share_of_atoms": 0.769, "formation_energy_eV_per_atom": -2.714, "structure_is_from": "our own calculations"}, {"formula": "PbF2", "space_group": "Fm-3m", "share_of_atoms": 0.231, "formation_energy_eV_per_atom": -2.557, "structure_is_from": "the Materials Project"}], "energy_above_that_mixture_meV_per_atom": 90}, "notes_on_the_results": {"notes": ["Through its 6 F, each Pb shares edges with 4 Pb. That count leaves out K.", "The relaxed crystal is itself among the listed phases, one from Alexandria.", "No moments survive from a start with parallel spins.", "The band gap is indirect, from the zone-boundary point k = (0.5, 0.5, 0) to the zone-boundary point k = (1, 0, 0). The least direct gap lies at the zone-boundary point k = (1, 0, 0). Here k is in the reciprocal axes of the conventional cell."]}, "run_times": {"relaxation_and_ground_state": ["The learned potential PET-MAD, first guess at the structure, which DFT may not use (13 atoms): 10 s on 4 vCPUs (AMD EPYC).", "r²SCAN single point, 3 runs (13 atoms): from 7 s (24 k-points) to 29 s (144 k-points) on 4 vCPUs (Intel Xeon), summing to 55 s.", "r²SCAN relaxation (13 atoms, 32 k-points, 5 steps): 23 s on 4 vCPUs (Intel Xeon).", "r²SCAN single point with band energies (13 atoms, 32 k-points, bands at 81 k-points): 16 s on 16 vCPUs (Intel Xeon).", "r²SCAN single point with band energies, 2 runs (13 atoms, 32 k-points): 17 s (bands at 17 k-points) and 26 s (bands at 32 k-points) on 4 vCPUs (Intel Xeon).", "r²SCAN+SOC single point with band energies, 2 runs (13 atoms, 24 k-points): 9 s (bands at 12 k-points) and 13 s (with a search for the band edges over many further k-points) on 16 vCPUs (Intel Xeon).", "Together these used 19 vCPU-minutes."]}}